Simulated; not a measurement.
{"formula": "Cs2KWF6", "space_group": "R-3m", "property": "effective masses", "method": {"name": "r²SCAN+U without spin–orbit coupling or phonons, as the bare bands' conductivity masses, averaged over each edge's carriers at 300 K", "program": "The DFT code and BoltzTraP2 26.3.1"}, "notes": ["A carrier's mass is the harmonic mean over directions.", "The distance to the next band is the least at one k-point, among the states within 0.1 eV of the edge.", "A density-of-states mass is that of one band with both spins which would hold as many carriers.", "Spin–orbit coupling on its heavy atoms can change the masses markedly.", "The moments are held in their order, which a real crystal may have lost at 300 K. Another order, even of nearly the same energy, can halve or double a heavy mass.", "Values are capped at 50 mₑ. A heavier mass is only rough, and the interpolation's noise can make it far too light.", "These masses can depend strongly on the U, and with the same U two codes differed by a quarter in one of our tests. Real carriers in such a crystal may hop as small polarons, which are left out.", "Coordinates of k are in the reciprocal axes of the conventional cell.", "The remaining notes are on the crystal's structure and ground state.", "The gap in r²SCAN+U may be too narrow, but a U on Mo or W can also open a gap in a crystal that is really a metal.", "The magnetic orders were compared without spin–orbit coupling, which is strong on W, and can change which is lowest.", "r²SCAN+U can choose the wrong magnetic order, or give one to a crystal that really has none."], "caution": "Some of these results are doubtful; see the notes after them.", "values": {"electron_mass_mₑ": 0.49, "electron_masses_by_direction_mₑ": {"in the ab plane": 0.49, "along c": 0.48}, "electron_density_of_states_mass_mₑ": 0.31, "effective_density_of_conduction_states_at_300_K_per_cm3": 4.2e+18, "conduction_bottom_at": "Γ", "distance_to_the_next_conduction_band_of_its_spin_eV": 1.27, "distance_to_the_conduction_bottom_of_the_other_spin_eV": 0.26, "hole_mass_mₑ": "over 50", "hole_masses_by_direction_mₑ": {"in the ab plane": "over 50", "along c": "over 50"}, "hole_density_of_states_mass_mₑ": 18, "effective_density_of_valence_states_at_300_K_per_cm3": 1.8e+21, "valence_top_at": "zone-boundary point k = (0, 0.5, 1)", "distance_to_the_next_valence_band_of_its_spin_eV": 0.11, "distance_to_the_valence_top_of_the_other_spin_eV": "over 3"}, "structure": {"cell": {"a": 6.535, "c": 33.666}, "sites": [["Cs", "6c", 0, 0, 0.1306], ["Cs", "6c", 0, 0, 0.2813], ["K", "6c", 0, 0, 0.4056], ["W", "3a", 0, 0, 0], ["W", "3b", 0, 0, 0.5], ["F", "18h", 0.1452, 0.8548, 0.0374], ["F", "18h", 0.151, 0.849, 0.4645]], "relaxed_in": "r²SCAN+U (U = 3 eV on W)", "starting_structure": "a calculated one from the Alexandria database"}, "ground_state": {"method": "r²SCAN+U", "program": "dft", "energy_above_hull_meV_per_atom": 22, "magnetic_order": "ferromagnetic", "kind_of_order_is_decided_in_this_method": false}, "notes_on_the_results": {"notes": ["Holes, whose edge lies at the zone-boundary point k = (0, 0.5, 1): 160 mₑ in the ab plane and 8300 along c, with a harmonic mean of 240. Their density-of-states mass, that of one band with both spins which would hold as many carriers as all their valleys do, is 17.5 mₑ. At the edge's own wavevector, the next band of its spin lies 0.11 eV lower. Among the states within 0.1 eV of the edge, that vertical distance is no smaller. The other spin's edge lies about 4.15 eV lower.", "The remaining notes are on the crystal's structure and ground state.", "The lowest calculated mixture of competing phases rests on the fitted energy of W, with which that metal's compounds are usually off by 0.1 eV for each of its atoms, and seldom by over 0.3. Alloys and other metal-rich compounds of W are left out in r²SCAN+U, and one of them might lower the mixture.", "The magnetic order is undecided, since the lowest states are too close to rank with confidence.", "The gap depends on the order: in r²SCAN+U and on the same k-points, another state, with opposed spins and no net moment, has a gap that is 0.12 eV wider."], "on_the_method": {"known_error": "We have no test on magnets or on bands as narrow as its holes', whose masses depend strongly on the functional and the U, and whose real carriers often hop as small polarons."}}, "run_times": {"this_property": ["r²SCAN+U single point with band energies, 6 runs (20 atoms, 108 k-points, spin-polarised): from 18 s (bands at 1 k-point) to 1.9 min (bands at 47 k-points) on 16 vCPUs (Intel Xeon), summing to 5.9 min.", "BoltzTraP2, band interpolation and Boltzmann transport (20 atoms, 7 bands, 110 irreducible k-points): 3 s on 4 vCPUs (AMD EPYC).", "Together these used 95 vCPU-minutes."]}}